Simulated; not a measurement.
{"formula": "Mn3O(PO4)3", "space_group": "P2_1/m", "property": "surface energy and work function", "of": {"face": "(0 0 1)", "terminations": ["half a plane of O, with O at 0.35 Å, 2 O at 0.71 Å, Mn at 0.82 Å, P at 1.05 Å, P at 1.63 Å, Mn at 1.85 Å, 2 O at 1.96 Å, O at 2.32 Å, 2 O at 2.71 Å, O at 3.77 Å, P at 4.09 Å, MnO2 at 4.43 Å, OP at 5.22 Å, 3 O at 5.46 Å, O at 5.97 Å, 2 Mn at 6.40 Å, O at 6.84 Å, 3 O at 7.34 Å, OP at 7.59 Å, MnO2 at 8.37 Å, P at 8.71 Å, O at 9.03 Å, 2 O at 10.09 Å, O at 10.48 Å, 2 O at 10.84 Å, Mn at 10.95 Å, P at 11.18 Å, P at 11.75 Å, Mn at 11.98 Å, 2 O at 12.09 Å, O at 12.45 Å, 2 O at 12.84 Å and O at 13.90 Å beneath it as cut", "half a plane of O, with O at 1.03 Å, P at 1.34 Å, MnO2 at 1.68 Å, OP at 2.47 Å, 3 O at 2.71 Å, O at 3.22 Å, 2 Mn at 3.65 Å, O at 4.09 Å, 3 O at 4.60 Å, OP at 4.84 Å, MnO2 at 5.62 Å, P at 5.96 Å, O at 6.28 Å, 2 O at 7.34 Å, O at 7.73 Å, 2 O at 8.09 Å, Mn at 8.20 Å, P at 8.43 Å, P at 9.00 Å, Mn at 9.23 Å, 2 O at 9.34 Å, O at 9.70 Å, 2 O at 10.09 Å, O at 11.15 Å, P at 11.47 Å, MnO2 at 11.81 Å, OP at 12.59 Å, 3 O at 12.84 Å, O at 13.34 Å, 2 Mn at 13.78 Å, O at 14.22 Å, 3 O at 14.72 Å, OP at 14.97 Å, MnO2 at 15.75 Å, P at 16.09 Å, O at 16.41 Å, 2 O at 17.47 Å and O at 17.86 Å beneath it as cut"]}, "method": {"name": "r²SCAN on a slab", "program": "dft", "known_error": "In our r²SCAN tests on four faces of Fe and Ni, work functions were 0.25 to 1.0 eV too low, and Fe's mean surface energy matched measurement; other magnets' are untested."}, "notes": ["The slab was started in the crystal's magnetic order, and no other was tried at the face.", "The surface stress is rough: in our test on one face of a metal, it went from 0.8 to 1.9 N/m with the mesh and the thickness.", "The moments are sizes, for each element's outermost atoms, however deep those lie. Each is within a sphere whose radius is about 0.4 of its atom's shortest bond, so a change in that bond at the face changes the value by that alone.", "The cut leaves half of one plane on each side, and a face that ends in a whole plane can have very different values.", "The cut breaks 6.8 Mn–O (1.85 to 1.99 Å) bonds per nm², for the two new faces together.", "The slab's two sides differ, so its energy and stress are their means, and any pair of numbers is in the order of the terminations.", "The slab's atoms weren't shaken in DFT, so any distortion that orders the orbitals at the face may have been missed. In our tests with a U on six faces whose ions have a choice of orbitals, shaking lowered two surface energies, by 12 and 23%.", "The slab is bare and stoichiometric. A learned potential (PET-OMat) chose its cut and starting positions, from which r²SCAN relaxed it, with its middle held. A reconstruction may have been missed, and no other thickness was tried.", "The remaining notes are on the crystal's structure and ground state.", "Without a U, r²SCAN can turn an insulating oxide or halide with moments into a metal.", "r²SCAN can give a metal moments that are too large, or that the real one lacks, and can choose the wrong order."], "caution": "Some of these results are doubtful; see the notes after them.", "structure": {"cell": {"a": 7.274, "b": 6.099, "c": 10.289, "beta": 100.17}, "sites": [["Mn", "2a", 0, 0, 0], ["Mn", "2e", 0.2362, 0.25, 0.5507], ["Mn", "2e", 0.6274, 0.25, 0.8073], ["P", "2e", 0.2704, 0.25, 0.2284], ["P", "2e", 0.3034, 0.25, 0.883], ["P", "2e", 0.7846, 0.25, 0.5284], ["O", "2e", 0.0836, 0.25, 0.1171], ["O", "2e", 0.2092, 0.25, 0.3605], ["O", "2e", 0.3508, 0.25, 0.7407], ["O", "2e", 0.507, 0.25, 0.957], ["O", "2e", 0.655, 0.25, 0.6321], ["O", "2e", 0.8721, 0.25, 0.9037], ["O", "2e", 0.9871, 0.25, 0.5972], ["O", "4f", 0.1955, 0.0436, 0.9084], ["O", "4f", 0.2674, 0.5507, 0.5618], ["O", "4f", 0.3798, 0.0526, 0.1958]], "relaxed_in": "r²SCAN", "starting_structure": "a calculated one from the Materials Project", "slab": {"atoms": 76, "thickness_A": 20.3, "surface_cell": {"a": 6.1, "b": 7.27, "gamma": 90.0}}}, "values": {"mean_surface_energy_J_per_m2": 0.69, "work_function_eV": [7.7, 8.48], "mean_tensile_surface_stress_averaged_over_directions_N_per_m": 1.2, "outer_atoms_move_out_from_slab_middle_A": [{"O": 0.31}, {"O": 0.03}], "moment_within_spheres_of_topmost_atoms_μB": [{"Mn": 3.2}, {"Mn": 2.51}], "their_moment_within_spheres_in_the_crystal_μB": [{"Mn": 3.08}, {"Mn": 2.5}]}, "ground_state": {"method": "r²SCAN", "program": "dft", "energy_above_hull_meV_per_atom": 57, "magnetic_order": "antiferromagnetic", "kind_of_order_is_decided_in_this_method": false}, "notes_on_the_results": {"notes": ["In r²SCAN+U (U = 1.7 eV on Mn) the crystal is a metal. Here it's relaxed and cut without the U, which our slabs keep only for closed shells, or for magnets with a clear gap. The slab's d or f electrons may still have settled in other orbitals than the crystal's, which isn't checked directly.", "The remaining notes are on the crystal's structure and ground state.", "The magnetic order is undecided, since the lowest states are too close to rank with confidence."]}, "run_times": {"this_property": ["The learned potential PET-OMat, first guess at the structure, which DFT may not use (76 atoms): 22 s on 4 vCPUs (AMD EPYC).", "The learned potential PET-OMat, screening and relaxations of candidate slabs, 5 runs: from 11 s (at most 96 atoms) to 25 min (at most 192 atoms, 6 faces) on 16 vCPUs, summing to 41 min.", "r²SCAN relaxation in a fixed cell, 4 runs (spin-polarised, cell with vacuum): from 6.7 min (76 atoms, 30 k-points, 8 steps) to 42 min (152 atoms, 12 k-points, 9 steps) on 16 vCPUs (Intel Xeon), summing to 87 min.", "r²SCAN single point, 7 runs (spin-polarised): from 3.0 min (76 atoms, 270 k-points) to 24 min (152 atoms, 27 k-points, cell with vacuum) on 16 vCPUs, summing to 60 min.", "r²SCAN single point with band energies (152 atoms, 27 k-points, bands at 10 k-points, spin-polarised, cell with vacuum): 15 min on 16 vCPUs (Intel Xeon).", "Together these used 54 vCPU-hours.", "These runs were for 4 cuts of its faces together."]}}